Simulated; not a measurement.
{"formula": "AgGaOS", "space_group": "P2_1/c", "property": "spontaneous polarisation and its reversal", "method": {"name": "the symmetry of the structure as r²SCAN relaxed it, within 0.03 Å", "program": "dft", "known_error": "A shallow polar well can be lost in this method, as that of SbSI, a real ferroelectric, was in our tests."}, "notes": ["The remaining notes are on the crystal's structure and ground state.", "r²SCAN puts Cu's and Ag's filled d levels too high, so such a compound's gap is typically 0.6 to 1.1 eV too narrow, and can close."], "caution": "The crystal's structure or ground state is in some doubt; see the notes after the results.", "structure": {"cell": {"a": 9.218, "b": 5.508, "c": 5.834, "beta": 98.09}, "sites": [["Ag", "4e", 0.0398, 0.2183, 0.3365], ["Ga", "4e", 0.3992, 0.0887, 0.3128], ["O", "4e", 0.4578, 0.1626, 0.6294], ["S", "4e", 0.1906, 0.5384, 0.6181]], "relaxed_in": "r²SCAN", "starting_structure": "a calculated one from the Open Quantum Materials Database"}, "values": {"spontaneous_polarisation_μC_per_cm2": 0}, "ground_state": {"method": "r²SCAN", "program": "dft", "energy_above_hull_meV_per_atom": 103, "magnetic_order": "none"}, "notes_on_the_results": {"notes": ["The polar starting structure relaxes into one that isn't polar, and so has nothing to reverse.", "The remaining notes are on the crystal's structure and ground state.", "The crystal's relaxation began in space group P2_1 with 16 atoms in the primitive cell, and ended within 0.03 Å of the higher symmetry of space group P2_1/c.", "Started from a learned potential's guess instead, DFT relaxes the crystal into another form, with space group P2_1/c and 18.66 Å³ per atom, which is 7 meV per atom lower, and which the energy above the hull doesn't count."]}}